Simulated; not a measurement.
{"formula": "CaMn6P4", "space_group": "P-6m2", "property": "optical response and colour of a metal", "method": {"name": "r²SCAN", "program": "dft", "known_error": "In our tests on 21 metals, its reflectance near 633 nm missed the measured one by 4 percentage points in the median, but by 19 to 28 in copper, TiN and AuAl₂, and in an earlier test by 38 in VN."}, "notes": ["The spectrum is that of independent particles, without local fields or spin–orbit coupling. The free electrons' damping isn't calculated, but taken as 0.1 eV. The transitions between bands are smeared by 0.1 eV, and their lifetimes, which would smooth peaks and dips, are left out.", "A reflectance is a flat surface's at normal incidence, and the colour is that of its mirror reflection in daylight. They and ε are means over polarisations. The film is free-standing and has that mean ε, and the sunlight is AM1.5G. The sphere is far smaller than the wavelength, and a value for a range is a mean over photon energy.", "These are the figures of the magnetic order that is given, and can change much with that order. The plasma energy and colour can be far off if the moments are false. Its magnetic order, with its orbitals, has less symmetry than the structure, and so adds to any difference between polarisations. Domains, or warmth, would average that part out.", "The lowest plasmon is taken as the first energy at which ε₁ rises through zero with an ε₂ under 2, or under 5 if that zero is sharp. The strongest peak of energy loss can lie far higher. Over 8 eV ε₁ often grazes zero, so the plasmon can be many eV wide, and another zero could have counted. Its energy hasn't been tested against measurement.", "The remaining notes are on the crystal's structure and ground state.", "r²SCAN can give a metal moments that are too large, or that the real one lacks, and can choose the wrong order.", "r²SCAN's large moments on Mn made several metals' volumes over 5% too large in our tests."], "caution": "The crystal's structure or ground state is in some doubt; see the notes after the results.", "values": {"unscreened_plasma_energy_of_free_electrons_eV": 2.17, "polarisation_of_plasmon_and_onset": "along c", "lowest_plasmon_eV": 18.39, "interband_onset_eV": null, "reflectance_percent": {"450 nm": 42, "550 nm": 46, "633 nm": 47, "650 nm": 47}, "permittivity_at_633_nm": {"ε1": 4.5, "ε2": 17}, "interband_ε2": {"0.5 eV": 37, "0.75 eV": 28, "1 eV": 23, "1.25 eV": 24, "1.5 eV": 19, "2 eV": 16, "3 eV": 12, "5 eV": 8.1}, "colour_CIELAB": {"L*": 73, "a*": -1, "b*": 4, "C*": 4}, "sunlight_absorbed_by_an_opaque_piece_percent": 51, "daylight_through_a_10_nm_film_percent": 29, "width_of_hyperbolic_range_eV": null, "absorption_of_a_small_sphere_in_water_um2_per_um3": {"400 to 700 nm": 15, "700 to 1350 nm": 5.6}, "mean_interband_ε2_from_800_to_2500_nm": 26}, "structure": {"cell": {"a": 7.164, "c": 3.622}, "sites": [["Ca", "1a", 0, 0, 0], ["Mn", "3j", 0.5377, 0.4623, 0], ["Mn", "3k", 0.2039, 0.7961, 0.5], ["P", "1c", "1/3", "2/3", 0], ["P", "3k", 0.8208, 0.1792, 0.5]], "relaxed_in": "r²SCAN", "starting_structure": "a guess, made by putting other elements into a known structure and scaling its cell"}, "ground_state": {"method": "r²SCAN", "program": "dft", "energy_above_hull_meV_per_atom": 84, "magnetic_order": "ferrimagnetic"}, "notes_on_the_results": {"notes": ["The free electrons' plasma energy is 2.17 eV (1.8 across c and 2.8 along c). The plasmon is given for light polarised along c, where the crystal conducts best. That polarisation's ε₁ first rises through zero at 0.72 eV, but with an ε₂ of 27 that is too damped to count as a plasmon. The lowest zero that is sharp, or has little loss, is the plasmon at 18.39 eV.", "For light polarised along c, the ε₂ of the transitions between bands is already over 1 at 0.3 eV, the lowest energy that is looked at, so no onset is given. A clear window, in which it stays under 1 just above the plasmon, is looked for only where the plasmon lies under 5 eV.", "At 633 nm, depending on the polarisation, it reflects 48% across c and 45% along c, a contrast of 3 points.", "The absorption of a small sphere of it in water has no strong, clear peak between 0.5 and 5 eV, but rises to 46 μm² per μm³ by 5 eV. The sphere's plasmon needs ε₁ near −3.5 and a small ε₂.", "From 6.33 eV to 6.83 eV, ε₁ is negative for one polarisation and positive for another, and that is the widest of several such stretches. But to count as hyperbolic it has to be larger in size than ε₂ in both, and no such range is 0.05 eV wide. Within that stretch it comes nearest at 6.66 eV, where ε is 0.01 + 7.4i across c and 0.39 + 8.1i along c.", "The order of its spins splits polarisations that the structure makes alike, so its contrast between polarisations and any hyperbolic range may owe something to that order, and aren't given as values.", "The remaining notes are on the crystal's structure and ground state.", "A non-collinear magnetic order, of which none was calculated, is likely to be lower.", "In its magnetic order, a distortion strains the crystal by up to 0.6% and shifts atoms by up to 0.03 Å, which is averaged out in the structure that is given."]}, "run_times": {"this_property": ["r²SCAN single point with independent-particle optics (11 atoms, 540 k-points, 147 bands, k·p interpolation between the k-points, spin-polarised): 1.7 min on 16 vCPUs (AMD EPYC)."]}}